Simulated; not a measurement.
{"formula": "Pr7Pt3", "space_group": "P6_3mc", "property": "plasma frequency and Fermi velocity", "method": {"name": "r²SCAN", "program": "Our DFT code and BoltzTraP2 26.3.1", "known_error": "In our tests on 28 metals, its plasma frequencies missed the measured ones by 13% in the median and were mostly too high, most of all in the magnets Fe and FeSn, at 1.7 and 2.6 times the measured."}, "notes": ["BoltzTraP2 interpolated the bands from 96 irreducible k-points. The sums over the Fermi surface are at 300 K, without spin–orbit coupling. The plasma frequency is Drude's, unscreened. All electrons are taken to have one mean free path λ, which isn't calculated. Correlations that make electrons heavier are left out.", "The remaining notes are on the crystal's structure and ground state.", "Pr is calculated as trivalent, with its 4f electrons held in the core, so their moment and levels are left out. Its PAW file is pslibrary's, regenerated with an added f projector that was set by agreement with VASP.", "The ground state's values with spin–orbit coupling are our DFT code's without it, plus the changes that VASP finds in r²SCAN, since our DFT code can't add it with our PAW files that hold 4f electrons in the core."], "values": {"plasma_frequency_eV": 1.77, "rms_fermi_velocity_1e5_m_per_s": 1.93, "resistivity_times_mean_free_path_1e-16_ohm_m2": 32.4, "lowest_plasma_frequency_eV": 1.67, "highest_plasma_frequency_eV": 1.96, "resistivity_times_mean_free_path_along_best_axis_1e-16_ohm_m2": 26.0, "resistivity_times_mean_free_path_along_worst_axis_1e-16_ohm_m2": 36.9}, "structure": {"cell": {"a": 10.256, "c": 6.533}, "sites": [["Pr", "2b", "1/3", "2/3", 0], ["Pr", "6c", 0.1267, 0.8733, 0.2127], ["Pr", "6c", 0.4631, 0.5369, 0.5186], ["Pt", "6c", 0.1891, 0.8109, 0.7674]], "relaxed_in": "r²SCAN", "starting_structure": "a calculated one from the Materials Project"}, "ground_state": {"method": "r²SCAN", "program": "our DFT code", "energy_above_hull_meV_per_atom": 0, "magnetic_order_without_4f_moments": "none"}, "notes_on_the_results": {"notes": ["The plasma frequency is 1.67 eV in the ab plane and 1.96 along c, with a root mean square of 1.77. On their own k-mesh, these sums have 0.96 states per eV and atom at the Fermi level.", "The resistivity times λ is 36.9 × 10⁻¹⁶ Ω m² in the ab plane and 26.0 along c, with a harmonic mean of 32.4."]}, "run_times": {"this_property": ["Our DFT code, r²SCAN single point with band energies, 5 runs (20 atoms, 96 k-points): from 24 s (bands at 20 k-points) to 2.0 min (bands at 320 k-points) on 16 vCPUs (AMD EPYC), summing to 5.7 min.", "BoltzTraP2, band interpolation and Boltzmann transport, 3 runs (20 atoms, 14 bands): from 3 s (20 irreducible k-points) to 4 s (96 irreducible k-points) on 4 vCPUs (AMD EPYC), summing to 11 s.", "Together these used 92 vCPU-minutes."]}}